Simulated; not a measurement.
{"formula": "Li6Zr6HCl18", "space_group": "P1", "property": "surface energy and band edges", "of": {"face": "(2 2 -3)", "terminations": ["4 Cl (out of Li5Zr4HCl16), with Zr at 0.30 Å, Cl (out of LiCl) at 2.33 Å, Cl at 2.41 Å, Li5Zr4HCl11 (out of Li5Zr4HCl16) at 2.59 Å and Zr at 2.88 Å beneath it as cut", "5 Cl (out of Li5Zr4HCl16), with Li (out of LiCl) at 0.21 Å, Zr at 0.36 Å, Li5Zr4HCl12 (out of Li5Zr4HCl16) at 2.54 Å and Cl at 2.71 Å beneath it as cut"]}, "method": {"name": "r²SCAN on a slab", "program": "dft"}, "notes": ["The cut isn't flat, but goes round some atoms.", "The cut breaks 9.8 Li–Cl (2.49 to 2.84 Å) and 2.0 Zr–Cl (2.69 to 2.73 Å) bonds per nm², for the two new faces together.", "The slab's two sides differ, so its energy and stress are their means, and any pair of numbers is in the order of the terminations.", "The slab is bare and stoichiometric. A learned potential (PET-OMat) chose its cut and starting positions, from which r²SCAN relaxed it, with its middle held.", "The remaining notes are on the crystal's structure and ground state.", "r²SCAN can choose the wrong magnetic order, or give one to a crystal that really has none."], "caution": "Some of these results are doubtful; see the notes after them.", "values": {"mean_surface_energy_J_per_m2": null, "ionisation_energy_eV": null, "electron_affinity_eV": null}, "structure": {"cell": {"a": 8.899, "b": 9.686, "c": 9.702, "alpha": 110.86, "beta": 107.85, "gamma": 107.77}, "sites": [["Li", "1a", 0, 0, 0], ["Li", "1a", 0.0671, 0.5179, 0.693], ["Li", "1a", 0.2531, 0.372, 0.4439], ["Li", "1a", 0.3321, 0.8987, 0.1466], ["Li", "1a", 0.4472, 0.822, 0.5247], ["Li", "1a", 0.8816, 0.0698, 0.626], ["Zr", "1a", 0.4097, 0.3533, 0.8415], ["Zr", "1a", 0.504, 0.3111, 0.1606], ["Zr", "1a", 0.641, 0.6765, 0.2137], ["Zr", "1a", 0.688, 0.2208, 0.9347], ["Zr", "1a", 0.8284, 0.5843, 0.9829], ["Zr", "1a", 0.9142, 0.5366, 0.2982], ["H", "1a", 0.6702, 0.4378, 0.0778], ["Cl", "1a", 0.0349, 0.7494, 0.8838], ["Cl", "1a", 0.1045, 0.2546, 0.5785], ["Cl", "1a", 0.136, 0.7068, 0.2302], ["Cl", "1a", 0.1928, 0.1841, 0.9122], ["Cl", "1a", 0.2226, 0.635, 0.5644], ["Cl", "1a", 0.2945, 0.1443, 0.2615], ["Cl", "1a", 0.3541, 0.6056, 0.9695], ["Cl", "1a", 0.4063, 0.0852, 0.6575], ["Cl", "1a", 0.4552, 0.5494, 0.3347], ["Cl", "1a", 0.5064, 0.0332, 0.0178], ["Cl", "1a", 0.5617, 0.5028, 0.7143], ["Cl", "1a", 0.5986, 0.9395, 0.3773], ["Cl", "1a", 0.7314, 0.9541, 0.7703], ["Cl", "1a", 0.7666, 0.3929, 0.4319], ["Cl", "1a", 0.8192, 0.8592, 0.1245], ["Cl", "1a", 0.8765, 0.3454, 0.8122], ["Cl", "1a", 0.9206, 0.8065, 0.4879], ["Cl", "1a", 0.9765, 0.2883, 0.1739]], "relaxed_in": "r²SCAN", "starting_structure": "a calculated one from the Materials Project", "slab": {"atoms": 186, "thickness_A": 15.5, "surface_cell": {"a": 15.02, "b": 18.34, "gamma": 67.6}}}, "ground_state": {"method": "r²SCAN", "program": "dft", "energy_above_hull_meV_per_atom": 8, "magnetic_order": "ferromagnetic", "kind_of_order_is_decided_in_this_method": false}, "notes_on_the_results": {"notes": ["More than 3.5 Å below the face, neighbouring atoms move 0.5 Å against each other as the slab relaxes, so it may no longer be a piece of this crystal. So its figures are unreliable, and none is given as a value.", "The remaining notes are on the crystal's structure and ground state.", "The crystal's relaxation began in space group R-3 with 31 atoms in the primitive cell, and didn't keep that symmetry.", "In r²SCAN, a gap as narrow as this crystal's is often half the real one, or less."], "on_the_method": {"known_error": "None applies, since it gives no value."}}, "run_times": {"this_property": ["The learned potential PET-OMat, first guess at the structure, which DFT may not use (31 atoms): 10 s on 4 vCPUs (AMD EPYC).", "The learned potential PET-OMat, screening and relaxations of candidate slabs, 8 runs: from 11 s (at most 96 atoms) to 6.7 min (at most 200 atoms, 12 faces) on 16 vCPUs (AMD EPYC), summing to 21 min.", "r²SCAN single point, 25 runs (spin-polarised): from 51 s (31 atoms, 52 k-points) to 15 min (124 atoms, 12 k-points, cell with vacuum) on 16 vCPUs, summing to 2.6 h.", "r²SCAN single point, 5 runs (186 atoms, 12 k-points, spin-polarised, cell with vacuum): 14 to 31 min each on 32 vCPUs (Intel Xeon), summing to 1.8 h.", "r²SCAN relaxation in a fixed cell, 6 runs (124 atoms, 4 k-points, spin-polarised, cell with vacuum): from 11 min (12 steps) to 22 min (13 steps) on 16 vCPUs (AMD EPYC), summing to 96 min.", "r²SCAN relaxation in a fixed cell, 7 runs (spin-polarised, cell with vacuum): from 11 min (186 atoms, 4 k-points, 8 steps) to 18 min (186 atoms, 6 k-points, 8 steps) on 32 vCPUs, summing to 97 min.", "r²SCAN single point with band energies (186 atoms, 12 k-points, bands at 10 k-points, spin-polarised, cell with vacuum): 29 min on 32 vCPUs (Intel Xeon).", "r²SCAN single point with band energies, 7 runs (spin-polarised): from 28 s (31 atoms, 18 k-points, bands at 1 k-point) to 18 min (186 atoms, 4 k-points, bands at 10 k-points, cell with vacuum) on 16 vCPUs (AMD EPYC), summing to 83 min.", "HSE06 single point with band energies (31 atoms, 18 k-points, bands at 3 k-points, spin-polarised): 1.8 min on 32 vCPUs (AMD EPYC).", "Together these used 219 vCPU-hours.", "These runs were for 8 cuts of its faces together."]}}